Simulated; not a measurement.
{"formula": "BP", "crystal": "BP", "space_group": "F-43m", "property": "how much a point defect lowers the lattice thermal conductivity", "of": {"defect": "Mo on B's site", "site": "4a (0, 0, 0)", "charge": 1, "unpaired_electrons": 2, "guest's_distance_from_that_site_in_r²SCAN_Å": 0.0, "masses_amu": {"Mo": 96.0, "B": 10.8}, "1e20_per_cm3_as_percent_of_the_atoms": 0.12}, "series": ["Defects on B's site in BP, at a charge of +1, as scatterers of heat", "Mo on B's site in BP, at each charge, as a scatterer of heat", "Mo on B's site in different crystals, at a charge of +1, as a scatterer of heat"], "method": {"programs": "VASP 6.6.1 for the forces, phono3py 4.13 for three-phonon scattering and the Boltzmann equation, FourPhonon 1.3 for four-phonon scattering, and our own scripts for the sum over the three lowest branches, isotope scattering (by Tamura's formula), relaxations, force constants and T-matrix", "steps": ["The defect's spin and starting structure were taken from a separate search of ours in VASP, among several structures. By that search's energies in r²SCAN, set against HSE06's band edges, this is its stable charge for Fermi levels from 0 to 0.84 eV above the valence-band top, in a gap of 1.96 eV.", "It was relaxed in r²SCAN in supercells of 64 and 216 sites, and from r²SCAN's structure in HSE06 and in PBEsol in 64, each at that method's own lattice constants, in a uniform background charge, with its spin held. Since one k-point can distort a defect in the small supercell, r²SCAN relaxed it there with 4 symmetric ones, and the force that one alone then leaves was taken out of the other two methods' relaxations. Its distances and stretching constants are given for the large supercell in r²SCAN, and for the small one in the other two. ", "In each of those, force constants were calculated for the guest and its first neighbours, and for any far-moved or spin-bearing atoms and their neighbours, by moves of ±0.02 Å, with symmetry used for equivalent atoms. In r²SCAN's small supercell that was done for the nearest 17 atoms, out to about the second neighbours, and every method takes the outer ones' part from there. HSE06 and PBEsol take the change from the small supercell to the large one from r²SCAN. Further out, to about 9 Å, the change in the force constants comes from the defect's strain and the pure crystal's third-order constants.", "Each phonon's rate of scattering is the T-matrix's, which holds to all orders for one defect in an endless crystal (after Mingo and others, 2010). It's averaged over the defect's orientations, multiplied by the concentration, and added to the phonon's other rates. A rate that is given for a frequency is a weighted mean over the phonons within about 12% of it, each scaled to it as the fourth power (or within about 20% and as the square, for the pure crystal's). So near a sharp resonance it can be far from the rate at that very frequency. Mass and bonds interfere, so their separate parts don't add up to the whole. A resonance here is a frequency at which one scattering channel's phase shift rises through an odd multiple of π/2, where that channel scatters as strongly as it can. It may be sharp or very broad, and is counted only if the shift goes on by at least 0.1π before it falls back. The shifts are found with the crystal's spectrum smoothed over about 0.2% of its highest frequency, so a resonance that needs a sharper feature of that spectrum, such as a flat band's edge, isn't counted. In 200 tests on coarser grids of frequencies and wavevectors, 96% gave the same result within 3%. In the others the lowest resonance moved by up to 60%, or was found on only one grid.", "The pure crystal was relaxed in each method, at 0 K and with no thermal expansion. HSE06's was relaxed in r²SCAN with the hybrid's change in the forces and stress added, as found in a supercell of 64 atoms.", "Its harmonic force constants come from moving each atom by ±0.02 Å, in r²SCAN in a supercell of 216 atoms. HSE06's and PBEsol's are those, plus the method's own difference from r²SCAN in 64 atoms. Each supercell has one k-point, away from Γ, and a cutoff of 420 eV. The dipoles' long-range part has VASP's Born charges in PBEsol, and the electronic permittivity in r²SCAN from our DFT code.", "Its third- and fourth-order constants were fitted to the forces in small, randomly shaken supercells, in r²SCAN and in PBEsol. HSE06 has no fit of its own. It takes r²SCAN's, with the third order multiplied by 1.04, the ratio of the two methods' cubic forces in one shaken supercell.", "The conductivity is the lattice's alone, with three-phonon, four-phonon and natural isotope scattering, and is a mean over directions unless one is named. Relaxation times were summed over a mesh of 29,791 wavevectors, except in the three lowest branches, which our own script summed over 6,000 distinct ones that crowd towards Γ. There the three- and four-phonon rates are interpolated, with the three-phonon ones near Γ calculated on meshes two and four times as fine. For longer waves than were calculated, both are taken to fall as the square of the frequency. What the full solution of the Boltzmann equation adds to the relaxation times' result was taken from a mesh of 9,261 wavevectors, and the tunnelling between branches was added."], "known_error": "This method missed our pass mark against measurements at 300 K. For 11 impurities that give few free carriers, r²SCAN's added thermal resistivity is typically off by a factor of 1.6, either way, where the mark was 1.5. The worst three are off by 2.5 to 3, and the conductivity itself typically by 22%. Of 21 pairs of their samples that differ clearly, 15 are in the right order. A twelfth impurity gave no result. It's much worse for dopants that give free carriers. For five in Si, 3C-SiC and GaN, the measured added resistivity is typically four times r²SCAN's, and can be far more, probably because the carriers' own scattering is left out. So these values aren't those of a crystal with that many free carriers. The change in the force constants is cut off beyond the nearest atoms, in every method alike. Against r²SCAN's own forces for a frozen sound wave, on ten dopants, that put the bonds' part of the scattering off by about 10% in the middle of the acoustic band, and by a typical factor of 1.5 (2.7 at worst) at the lowest frequencies tested, either way. Against published calculations of 12 defects, r²SCAN's added resistivity is within 40% for nine. For three shallow dopants it's about two to four times smaller than theirs, which we haven't explained."}, "results": {"r²SCAN": {"mean_conductivity_at_300_K_without_free_carriers_W_per_m_K": {"pure": 452, "1e17 per cm³": 445, "1e18 per cm³": 413, "1e19 per cm³": 296, "1e20 per cm³": 123, "1e21 per cm³": 38.1}, "defects_per_cm3_that_lower_it_by": {"a tenth": 1.3e+18, "half": 2.4e+19}, "with_1e20_defects_per_cm3": {"fall_at_300_K_percent": 73, "added_thermal_resistivity_at_300_K_m_K_per_kW": 5.9, "conductivity_at_300_K_with_part_of_the_scattering_W_per_m_K": {"the change of mass alone": 143, "the change of the bonds alone": 165}, "other_conductivities_W_per_m_K": {"at 200 K": {"pure": 903, "with_defects": 181}, "at 400 K": {"pure": 297, "with_defects": 98.5}, "at 600 K": {"pure": 177, "with_defects": 73.9}, "with boundaries that limit free paths to 20 nm, at 300 K": {"pure": 34.1, "with_defects": 25.1}, "with boundaries that limit free paths to 100 nm, at 300 K": {"pure": 105, "with_defects": 51.5}, "with boundaries that limit free paths to 1000 nm, at 300 K": {"pure": 272, "with_defects": 78.2}}, "below_which_half_of_the_heat_is_carried_by_relaxation_times_at_300_K": {"frequency_THz": {"pure": 5.7}, "free_path_nm": {"pure": 540}}, "mean_scattering_rates_of_phonons_at_300_K_per_ns": {"1.5 THz": {"by_the_defects": 0.59, "by_their_mass_alone": 0.3, "by_their_bonds_alone": 0.16, "in_the_pure_crystal": 2.3}, "2 THz": {"by_the_defects": 2.8, "by_their_mass_alone": 1.1, "by_their_bonds_alone": 0.53, "in_the_pure_crystal": 4.8}, "3 THz": {"by_the_defects": 320, "by_their_mass_alone": 9.5, "by_their_bonds_alone": 3.2, "in_the_pure_crystal": 7.2}, "4 THz": {"by_the_defects": 95, "by_their_mass_alone": 84, "by_their_bonds_alone": 14, "in_the_pure_crystal": 6.8}, "6 THz": {"by_the_defects": 98, "by_their_mass_alone": 180, "by_their_bonds_alone": 230, "in_the_pure_crystal": 15}, "8 THz": {"by_the_defects": 170, "by_their_mass_alone": 80, "by_their_bonds_alone": 170, "in_the_pure_crystal": 36}}}, "lowest_resonance": {"frequency_THz": 3.3}, "the_guest's_neighbours": [{"to": "4 P", "distance_Å": 2.26, "stretching_constant_eV_per_Å2": 16.8}], "B's_neighbours_in_the_pure_crystal": [{"to": "4 P", "distance_Å": 1.96, "stretching_constant_eV_per_Å2": 9.3}], "principal_stiffnesses_against_moving_that_atom_alone_eV_per_Å2": {"Mo": [22.6, 22.6, 22.6], "B in the pure crystal": [19.9, 19.9, 19.9]}}, "HSE06": {"mean_conductivity_at_300_K_without_free_carriers_W_per_m_K": {"pure": 513, "1e17 per cm³": 507, "1e18 per cm³": 471, "1e19 per cm³": 330, "1e20 per cm³": 132, "1e21 per cm³": 40.4}, "defects_per_cm3_that_lower_it_by": {"a tenth": 1.3e+18, "half": 2.2e+19}, "with_1e20_defects_per_cm3": {"fall_at_300_K_percent": 74, "added_thermal_resistivity_at_300_K_m_K_per_kW": 5.6, "conductivity_at_300_K_with_part_of_the_scattering_W_per_m_K": {"the change of mass alone": 155, "the change of the bonds alone": 171}, "other_conductivities_W_per_m_K": {"at 200 K": {"pure": 1010, "with_defects": 191}, "at 400 K": {"pure": 339, "with_defects": 106}, "at 600 K": {"pure": 202, "with_defects": 80.3}, "with boundaries that limit free paths to 20 nm, at 300 K": {"pure": 35.3, "with_defects": 25.8}, "with boundaries that limit free paths to 100 nm, at 300 K": {"pure": 112, "with_defects": 53.6}, "with boundaries that limit free paths to 1000 nm, at 300 K": {"pure": 305, "with_defects": 82.1}}, "below_which_half_of_the_heat_is_carried_by_relaxation_times_at_300_K": {"frequency_THz": {"pure": 5.9}, "free_path_nm": {"pure": 550}}, "mean_scattering_rates_of_phonons_at_300_K_per_ns": {"1.5 THz": {"by_the_defects": 0.65, "by_their_mass_alone": 0.29, "by_their_bonds_alone": 0.18, "in_the_pure_crystal": 2.2}, "2 THz": {"by_the_defects": 3.4, "by_their_mass_alone": 1.1, "by_their_bonds_alone": 0.62, "in_the_pure_crystal": 4.2}, "3 THz": {"by_the_defects": 690, "by_their_mass_alone": 9.2, "by_their_bonds_alone": 3.8, "in_the_pure_crystal": 6.2}, "4 THz": {"by_the_defects": 59, "by_their_mass_alone": 79, "by_their_bonds_alone": 20, "in_the_pure_crystal": 6.6}, "6 THz": {"by_the_defects": 110, "by_their_mass_alone": 180, "by_their_bonds_alone": 170, "in_the_pure_crystal": 12}, "8 THz": {"by_the_defects": 170, "by_their_mass_alone": 80, "by_their_bonds_alone": 170, "in_the_pure_crystal": 32}}}, "lowest_resonance": {"frequency_THz": 3.1}, "the_guest's_neighbours": [{"to": "4 P", "distance_Å": 2.25, "stretching_constant_eV_per_Å2": 17.4}], "B's_neighbours_in_the_pure_crystal": [{"to": "4 P", "distance_Å": 1.96, "stretching_constant_eV_per_Å2": 10.1}], "principal_stiffnesses_against_moving_that_atom_alone_eV_per_Å2": {"Mo": [22.1, 22.1, 22.1], "B in the pure crystal": [21.0, 21.0, 21.0]}}, "PBEsol": {"mean_conductivity_at_300_K_without_free_carriers_W_per_m_K": {"pure": 475, "1e17 per cm³": 469, "1e18 per cm³": 436, "1e19 per cm³": 305, "1e20 per cm³": 123, "1e21 per cm³": 38.3}, "defects_per_cm3_that_lower_it_by": {"a tenth": 1.3e+18, "half": 2.2e+19}, "with_1e20_defects_per_cm3": {"fall_at_300_K_percent": 74, "added_thermal_resistivity_at_300_K_m_K_per_kW": 6.0, "conductivity_at_300_K_with_part_of_the_scattering_W_per_m_K": {"the change of mass alone": 145, "the change of the bonds alone": 157}, "other_conductivities_W_per_m_K": {"at 200 K": {"pure": 938, "with_defects": 180}, "at 400 K": {"pure": 314, "with_defects": 98.3}, "at 600 K": {"pure": 187, "with_defects": 74.1}, "with boundaries that limit free paths to 20 nm, at 300 K": {"pure": 33.5, "with_defects": 24.5}, "with boundaries that limit free paths to 100 nm, at 300 K": {"pure": 104, "with_defects": 50.5}, "with boundaries that limit free paths to 1000 nm, at 300 K": {"pure": 280, "with_defects": 77.0}}, "below_which_half_of_the_heat_is_carried_by_relaxation_times_at_300_K": {"frequency_THz": {"pure": 5.5}, "free_path_nm": {"pure": 600}}, "mean_scattering_rates_of_phonons_at_300_K_per_ns": {"1.5 THz": {"by_the_defects": 0.8, "by_their_mass_alone": 0.34, "by_their_bonds_alone": 0.22, "in_the_pure_crystal": 2.5}, "2 THz": {"by_the_defects": 4.7, "by_their_mass_alone": 1.3, "by_their_bonds_alone": 0.75, "in_the_pure_crystal": 4.5}, "3 THz": {"by_the_defects": 740, "by_their_mass_alone": 12, "by_their_bonds_alone": 4.9, "in_the_pure_crystal": 5.9}, "4 THz": {"by_the_defects": 45, "by_their_mass_alone": 120, "by_their_bonds_alone": 33, "in_the_pure_crystal": 6.4}, "6 THz": {"by_the_defects": 150, "by_their_mass_alone": 130, "by_their_bonds_alone": 160, "in_the_pure_crystal": 13}, "8 THz": {"by_the_defects": 160, "by_their_mass_alone": 72, "by_their_bonds_alone": 160, "in_the_pure_crystal": 41}}}, "lowest_resonance": {"frequency_THz": 2.9}, "the_guest's_neighbours": [{"to": "4 P", "distance_Å": 2.25, "stretching_constant_eV_per_Å2": 16.7}], "B's_neighbours_in_the_pure_crystal": [{"to": "4 P", "distance_Å": 1.96, "stretching_constant_eV_per_Å2": 9.5}], "principal_stiffnesses_against_moving_that_atom_alone_eV_per_Å2": {"Mo": [21.6, 21.6, 21.6], "B in the pure crystal": [19.6, 19.6, 19.6]}}}, "agreement": "At 300 K, 1e20 of these defects per cm³ lower the mean conductivity by 73% in r²SCAN, 74% in HSE06 and 74% in PBEsol. So the methods agree closely on the added resistivity, whose largest value is 1.07 times the smallest. Beside that of the B that it replaces, the guest's mean stiffness is 13% higher in r²SCAN, 6% higher in HSE06 and 10% higher in PBEsol. In every method the changes of mass and of the bonds scatter about equally. The lowest resonance is at 3.3 THz in r²SCAN, 3.1 THz in HSE06 and 2.9 THz in PBEsol.", "structure": {"host": {"cell_in_Å": {"r²SCAN": {"a": 4.532}, "HSE06": {"a": 4.516}, "PBEsol": {"a": 4.521}}, "sites_in_r²SCAN": [["B", "4a", 0.0, 0.0, 0.0], ["P", "4c", 0.25, 0.25, 0.25]], "starting_structure": "a measured one from the Crystallography Open Database"}, "the_guest's_place_in_r²SCAN_as_fractions_of_the_cell": [0.0, 0.0, 0.0], "nearby_atoms_in_r²SCAN_in_Å_from_the_guest_with_x_along_a_and_y_in_the_plane_of_a_and_b": [["Mo", 0.0, 0.0, 0.0], ["P", 1.31, 1.31, 1.31], ["P", -1.31, 1.31, -1.31], ["P", 1.31, -1.31, -1.31], ["P", -1.31, -1.31, 1.31], ["B", 2.32, 2.32, -0.01], ["B", -2.32, -2.32, -0.01], ["B", -2.32, -0.01, -2.32], ["B", 0.01, 2.32, -2.32], ["B", 2.32, -0.01, 2.32], ["B", 0.01, -2.32, 2.32], ["B", 2.32, -2.32, 0.01], ["B", -0.01, -2.32, -2.32], ["B", 2.32, 0.01, -2.32], ["B", -2.32, 2.32, 0.01], ["B", -2.32, 0.01, 2.32], ["B", -0.01, 2.32, 2.32]]}, "notes": {"on all the methods": ["These values are for this defect alone, spread at random, with no clusters or precipitates. The higher concentrations may be far more than the crystal can dissolve.", "A charged defect comes with free carriers or with other defects that balance its charge, and their own scattering is left out, as is any heat that carriers conduct. For a shallow dopant, the free carriers can scatter more than the dopant does.", "Scattering by the defect's spin, or by its hopping between equivalent distortions, is left out.", "Spin–orbit coupling is left out.", "In r²SCAN, the added resistivity at 1e20 per cm³ changes by 0.4% without the finest mesh of wavevectors, by relaxation times, and by 1.6% if the second neighbours' own force constants come from the strain alone.", "In the small supercell, one k-point leaves a force of up to 0.39 eV/Å in r²SCAN on the structure that was relaxed with several. So the defect feels its periodic images strongly there, and the other methods' differences from r²SCAN are less sure.", "The pure crystal's own force constants and scattering rates were calculated once beforehand, in 77 core-hours, which the runs below leave out.", "VASP prints its BRMIX warning once in a charged cell's first, rough run, since that starts from neutral atoms' density. That one is harmless."], "on r²SCAN": ["Left free, it lost some of the symmetry of r²SCAN's structure in the small supercell, but gained only 3 meV by that. The single k-point lacks that symmetry too and is the likely cause, so it was relaxed again with the symmetry held, and that is the structure used."]}, "run_times": ["r²SCAN relaxation in VASP, 3 runs (64 to 216 atoms): 361 to 1,137 s each on 32 vCPUs (AMD EPYC, Intel Xeon).", "r²SCAN relaxation in VASP (64 atoms): 51 s on 16 vCPUs (AMD EPYC).", "r²SCAN force constants in VASP (64 atoms): 464 s on 16 vCPUs (Intel Xeon).", "the change in the force constants, and the supercell's stability, 4 runs: 1 to 3 s each on 4 vCPUs (AMD EPYC).", "r²SCAN force constants in VASP, 2 runs (216 atoms): 1,361 to 1,697 s each on 32 vCPUs (AMD EPYC).", "the change in the force constants, matched between the supercells, 3 runs: 1 to 2 s each on 4 vCPUs (Intel Xeon).", "the T-matrix, and the Boltzmann equation in phono3py, 3 runs: 366 to 444 s each on 16 vCPUs (AMD EPYC).", "the scattering's phase shifts, for any resonances, 3 runs: 67 to 76 s each on 16 vCPUs (Intel Xeon).", "HSE06 relaxation in VASP (64 atoms): 282 s on 16 vCPUs (Intel Xeon).", "HSE06 single point, with the orbitals' phases, in VASP (64 atoms): 232 s on 16 vCPUs (AMD EPYC).", "HSE06 force constants in VASP (64 atoms): 1,167 s on 16 vCPUs (AMD EPYC).", "PBEsol relaxation in VASP (64 atoms): 74 s on 16 vCPUs (Intel Xeon).", "PBEsol force constants in VASP (64 atoms): 215 s on 16 vCPUs (AMD EPYC)."]}